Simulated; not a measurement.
{"material": "amorphous As₃₃Te₆₇", "nominal_atomic_percent": {"As": 33.0, "Te": 67.0}, "how_its_cells_were_made": "A learned potential (a NEP) cooled 6 melts of about 100 atoms (starting temperature 1200 K) at 0.7 K/ps, under 0.3 GPa, and another, PET-MAD, annealed them. VASP, in r²SCAN+rVV10 without spin, then relaxed each glass's atoms and volume at 0 K. The melts were cooled under a load, which was chosen to bring six trial glasses near their measured densities. So fast a quench leaves more disorder than a real glass has, and the composition may really crystallise or unmix.", "cell": "Number 3 of 6. One cell's values scatter about the glass's.", "atoms_in_the_cell": {"As": 32, "Te": 65}, "structure": {"method": "A learned potential's quench, last relaxed in r²SCAN+rVV10 by our DFT code.", "cubic_cell_side_angstrom": 14.908, "positions_angstrom": {"As": [[12.92, 9.52, 11.12], [1.48, 11.25, 9.36], [8.1, 4.85, 13.55], [0.13, 3.86, 9.47], [4.8, 1.81, 14.9], [8.35, 4.46, 6.19], [2.45, 9.71, 14.84], [10.94, 10.06, 0.94], [11.75, 11.33, 12.33], [6.72, 3.29, 12.23], [0.71, 2.88, 14.39], [11.02, 10.88, 7.82], [9.98, 11.89, 3.65], [1.38, 4.19, 6.1], [14.1, 3.95, 7.18], [14.74, 1.4, 12.62], [13.36, 13.04, 11.45], [5.07, 12.44, 9.44], [6.11, 14.13, 10.95], [6.2, 10.34, 1.82], [12.99, 9.52, 4.31], [2.79, 7.25, 0.26], [12.88, 13.61, 6.42], [7.23, 8.45, 5.08], [13.89, 11.33, 9.74], [8.01, 9.51, 13.15], [14.0, 4.74, 14.03], [13.24, 1.38, 1.35], [12.93, 0.53, 8.14], [5.74, 3.67, 7.64], [0.59, 9.73, 1.51], [3.72, 2.86, 8.91]], "Te": [[13.37, 5.65, 10.36], [10.75, 9.33, 5.69], [9.03, 3.09, 0.38], [11.92, 8.04, 2.32], [13.5, 6.45, 6.68], [6.55, 12.24, 3.63], [7.01, 0.71, 8.91], [10.95, 1.05, 2.69], [8.39, 12.98, 11.63], [6.27, 5.88, 0.2], [8.57, 11.92, 7.63], [14.39, 0.05, 4.83], [12.59, 3.94, 1.14], [8.42, 6.68, 10.67], [2.32, 1.86, 6.88], [14.78, 11.22, 6.54], [3.09, 11.09, 11.42], [2.4, 5.22, 9.17], [2.78, 3.86, 13.04], [6.92, 10.53, 9.67], [2.51, 9.75, 3.38], [8.86, 2.16, 11.11], [1.2, 13.82, 8.76], [5.79, 8.09, 13.54], [10.05, 13.64, 5.65], [5.3, 14.01, 7.27], [0.9, 12.54, 4.06], [4.44, 5.86, 6.56], [6.67, 2.52, 1.74], [5.32, 14.12, 14.62], [8.11, 8.74, 2.64], [0.4, 7.88, 8.97], [12.55, 11.85, 3.17], [10.76, 1.59, 6.99], [12.54, 0.6, 13.85], [1.05, 12.94, 1.03], [10.99, 8.82, 9.47], [8.09, 7.37, 7.98], [1.09, 7.59, 4.57], [0.42, 3.52, 3.75], [8.17, 2.11, 5.01], [5.37, 2.03, 5.56], [6.02, 5.22, 10.64], [12.32, 5.14, 4.4], [1.83, 9.11, 6.91], [7.57, 11.53, 14.8], [12.34, 3.84, 12.2], [2.09, 6.54, 12.75], [2.66, 4.33, 2.36], [0.42, 7.01, 1.48], [3.71, 13.21, 1.79], [9.64, 5.79, 4.29], [5.52, 10.46, 5.49], [8.68, 0.35, 13.27], [9.71, 13.73, 1.64], [10.03, 8.18, 14.17], [1.65, 14.43, 13.1], [10.11, 4.06, 8.16], [0.95, 9.82, 12.7], [5.79, 6.45, 4.2], [11.48, 14.24, 9.97], [5.49, 8.32, 8.24], [2.77, 0.18, 10.63], [3.32, 1.55, 2.15], [13.06, 11.0, 14.55]]}}, "density": {"method": "The volume that VASP's r²SCAN+rVV10 gave after the learned potential's quench.", "known_error": "It was about 4% under the measured density in 32 chalcogenide glasses and films.", "g_per_cm3": 5.36}, "thermal_conductivity": {"method": "Calculated by the harmonic theory of Allen and Feldman, in r²SCAN+rVV10 without spin, by our plane-wave PAW DFT code. That relaxed the cell's atoms again at its volume, to 0.003 eV/Å, and found its force constants by perturbation theory, at 300 eV and Γ. They were interpolated to 4×4×4 wavevectors, with the long-ranged forces of the Born charges. A mode's diffusivity sums its couplings to the others by the heat flux, and we gave that sum's delta function a Gaussian's standard deviation of 0.29 meV, which is four spacings of the lower half of the modes. The modes have Bose–Einstein statistics, and the structure is frozen at every temperature. Anharmonicity, the long free paths of sound waves, any electrons' heat and a film's interfaces are left out.", "known_error": "It usually reads low, and it failed its check on changes. For about 35 chalcogenide glasses and films at room temperature, it gave a median of about 0.75 of the measured value, and 0.6 to 1.15 for eight in ten. Most bulk selenides read about 0.7, as did Ge₂Sb₂Te₅, the best-measured film, while one laboratory's films and two Te-rich glasses mostly read high. It followed the changes among bulk Ge–Ga–Se glasses, but among like tellurides it did worse than assuming none. Other temperatures are unchecked, and many such glasses soften or crystallise below 600 K.", "at_300_k_w_per_m_k": 0.124, "along_x_y_and_z_at_300_k_w_per_m_k": [0.107, 0.122, 0.145], "by_temperature_w_per_m_k": {"100 K": 0.118, "150 K": 0.122, "200 K": 0.123, "250 K": 0.124, "300 K": 0.124, "400 K": 0.125, "500 K": 0.125, "600 K": 0.125}}, "dielectric_response": {"method": "Perturbation theory in r²SCAN+rVV10 by our DFT code, on one shifted k-point, with the ions' part from the harmonic modes at Γ. One soft mode can dominate that part in a cell.", "known_error": "These weren't checked against measurements, and defect levels in a quenched cell's gap can inflate them. In 99 chalcogenide cells the electronic constant was a median 6% above that of a method in VASP, and the static one 9%. In this cell, the program warned that the k-points may be too few for this response.", "electronic_dielectric_constant": 16.8, "static_dielectric_constant": 27.9, "mean_born_charges_e": {"As": 0.91, "Te": -0.45}}, "run_times": ["r²SCAN+rVV10 relaxation, perturbation theory with a field and Allen–Feldman sums in our DFT code (97 atoms): 1,343 s on 16 vCPUs (AMD EPYC)."]}